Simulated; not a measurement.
{"formula": "RbTl2AsBr6", "space_group": "R-3", "property": "relaxed structure and formation energy", "method": {"name": "r²SCAN+rVV10", "program": "our DFT code"}, "notes": ["The values with spin–orbit coupling rest on a further run, with no atom moved. All the others leave it out. In our tests on six compounds, our DFT code and VASP differed by 0.01 eV per atom on average in the coupling's effect on the formation energy.", "The hull is built from a list of measured and predicted phases of these elements, in the same method. Most of those were relaxed by a learned potential and then loosely by DFT, which in a few left the potential's cell as it was.", "Without spin–orbit coupling, which lowers free atoms of Tl, Pb, Bi and Po, the cohesive energy is too high.", "The formation energy is relative to bcc Rb, hcp Tl, grey As and solid Br₂.", "Our list of phases has no other structure of this formula, so none was compared.", "Without spin–orbit coupling, the gap in r²SCAN+rVV10 of a halide of Tl or Pb is typically about 10% too narrow.", "With spin–orbit coupling a gap in r²SCAN+rVV10 is usually too narrow, so it needn't be nearer the real one than the gap without."], "structure": {"cell": {"a": 8.417, "c": 17.457}, "sites": [["Rb", "3a", 0, 0, 0], ["Tl", "6c", 0, 0, 0.2692], ["As", "3b", 0, 0, 0.5], ["Br", "18f", 0.03, 0.2712, 0.5874]], "relaxed_in": "r²SCAN+rVV10", "before_relaxation": {"source": "a calculated one from the Alexandria database", "space_group": "R3", "cell": {"a": 8.161, "c": 20.66}, "sites": [["Rb", "3a", 0, 0, 0], ["Tl", "3a", 0, 0, 0.2047], ["Tl", "3a", 0, 0, 0.7132], ["As", "3a", 0, 0, 0.5093], ["Br", "9b", 0.016, 0.7449, 0.589], ["Br", "9b", 0.0785, 0.3786, 0.1044]]}}, "values": {"formation_energy_eV_per_atom": -0.931, "energy_above_hull_meV_per_atom": 69, "cohesive_energy_eV_per_atom": 2.68, "band_gap_eV": 3.15, "gap_is_direct": false, "least_direct_gap_eV": 3.35, "density_g_per_cm3": 4.88, "volume_Å3_per_atom": 35.7, "magnetic_order": "none", "formation_energy_with_spin_orbit_eV_per_atom": -0.894, "band_gap_with_spin_orbit_eV": 3.03, "least_direct_gap_with_spin_orbit_eV": 3.22, "dimensions_of_bonding": 3, "is_polar": false, "nearest_neighbours_Å": {"As–Br": 2.65, "Tl–Br": 3.31, "Rb–Br": 3.32}, "neighbours": {"Rb": "6 Br at 3.32 Å", "Tl": "6 Br (3 at 3.31 and 3 at 3.36 Å)", "As": "6 Br at 2.65 Å [AsBr₆ octahedron]", "Br": "1 As at 2.65 Å, 2 Tl at 3.31 and 3.36 Å and 1 Rb at 3.32 Å"}, "lowest_mixture_of_other_formulas": [{"formula": "Rb3As2Br9", "space_group": "P6_3/mmc", "share_of_atoms": 0.467, "formation_energy_eV_per_atom": -1.183, "structure_is_from": "Alexandria"}, {"formula": "Tl3AsBr6", "space_group": "P4_2/m", "share_of_atoms": 0.333, "formation_energy_eV_per_atom": -0.771, "structure_is_by_analogy": true}, {"formula": "TlBr", "space_group": "Pm-3m", "share_of_atoms": 0.2, "formation_energy_eV_per_atom": -0.954, "structure_is_from": "the Materials Project"}], "energy_above_that_mixture_meV_per_atom": 69}, "notes_on_the_results": {"notes": ["DFT reaches this structure both by itself and after a learned potential has taken the relaxation's first steps. No distortion of lower symmetry was looked for, except any that an order of spins or orbitals brings, so the crystal may be unstable against one.", "The crystal's relaxation began in space group R3 with 10 atoms in the primitive cell, and ended within 0.03 Å of the higher symmetry of space group R-3.", "Through its 6 Br, Tl shares a face with 1 As, edges with 3 Tl, and corners with 3 As. Through its 6 Br, As shares faces with 2 Tl, and corners with 6 Tl. That count leaves out Rb.", "No moments survive from a start with parallel spins.", "The band gap is indirect, from the zone-boundary point k = (0, 0, 1.5) to the zone-boundary point k = (0.5, 0, 0.5). The least direct gap lies at the zone-boundary point k = (0.5, 0, 0.5). Here k is in the reciprocal axes of the conventional cell."], "on_the_method": {"known_error": "On compounds with a large volume per atom in our tests, it missed measured formation enthalpies by 0.06 eV per atom and volumes by 1.7% on average. Its competing phases and elements may have used any of our builds. Put on one zero, their energies agreed within 0.13 meV per atom in nine of ten, but about one magnetic run in fifty ended in another state."}}, "run_times": {"relaxation_and_ground_state": ["The learned potential PET-MAD, first guess at the structure, which DFT may not use (10 atoms): 9 s on 4 vCPUs (Intel Xeon).", "Our DFT code, r²SCAN+rVV10 single point, 3 runs (10 atoms, 3×3×3 k-mesh): from 8 s to 19 s (spin-polarised) on 4 vCPUs (Intel Xeon), summing to 45 s.", "Our DFT code, r²SCAN+rVV10 relaxation, 4 runs (10 atoms): from 12 s (3×3×3 k-mesh, 2 steps) to 40 s (3×3×3 k-mesh, 10 steps) on 4 vCPUs (Intel Xeon), summing to 1.7 min.", "Our DFT code, r²SCAN+rVV10 relaxation (10 atoms, 5×5×5 k-mesh, 2 steps): 10 s on 16 vCPUs (Intel Xeon).", "Our DFT code, r²SCAN+rVV10 single point with band energies (10 atoms, 3×3×3 k-mesh, bands at 48 k-points): 8 s on 16 vCPUs (Intel Xeon).", "Our DFT code, r²SCAN+rVV10 single point with band energies (10 atoms, 3×3×3 k-mesh, bands at 26 k-points): 20 s on 4 vCPUs (Intel Xeon).", "Our DFT code, r²SCAN+rVV10+SOC single point with band energies, 2 runs (10 atoms, 3×3×3 k-mesh): 10 s (with a search for the band edges over many further k-points) and 22 s (bands at 10 k-points) on 16 vCPUs (Intel Xeon).", "Together these used 25 vCPU-minutes."]}}